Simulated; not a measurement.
{"series": "P in place of Ga at the dislocations of GaAs", "what_changes": "the dislocation", "about": "These values are gathered from the members' own records, and the series may have further members that aren't given here. A pair of members is compared in the methods that have both. The methods disagree on it if two put it in opposite orders, each by more than any stated margin, and it's otherwise too close to tell if one is within that margin. Signs are counted likewise. A percentage is null where the mean size is within the margin. Agreement between methods doesn't show that they're right.", "quantities": [{"quantity": "the binding energy at the best place found, with the Fermi level at mid-gap unless a note says otherwise, in eV (positive for attraction)", "methods_and_checks": ["Plane-wave PAW DFT, on periodic arrays of dislocations 1 to 4 nm apart. r²SCAN relaxed the structures, and the other methods are single points. This kind of calculation missed its small check against measurements. In Si, r²SCAN binds neutral O 44% and neutral B 90% more strongly than measured, and neutral Au 53% more weakly, though measurements average over sites. A weaker check of sites, mostly against images of nitride alloys, passed with 9 of 10: in eight cases in GaN, AlN and diamond (four from one experiment) r²SCAN puts the solute on the observed side of the core, as its size alone would, and in GaN it picks the dislocation that gathers more Al, but not the one that gathers more Mg. Binding energies in other hosts, and the charge levels, are unchecked."], "members": [{"member": "30° Shockley partial (As core)", "note": "Its charge is 0 at the core and +1 in the perfect crystal. The guest has left its site and is bonded to Ga, as when it changes places with a neighbour, both at the core and in the perfect crystal.", "r²SCAN": 0.92, "HSE06": 0.95, "dielectric-dependent r²SCAN hybrid": 0.95}, {"member": "30° Shockley partial (Ga core)", "note": "Its charge is +2 at the core and +1 in the perfect crystal. The guest has left its site and is bonded to Ga, as when it changes places with a neighbour, both at the core and in the perfect crystal. Its record lists doubts.", "r²SCAN": 1.43, "HSE06": 1.56, "dielectric-dependent r²SCAN hybrid": 1.49}, {"member": "90° Shockley partial (As core; double period)", "note": "Its charge is −2 at the core and +1 in the perfect crystal. The guest has left its site and is bonded to Ga, as when it changes places with a neighbour, both at the core and in the perfect crystal. Its record lists doubts.", "r²SCAN": 1.61, "HSE06": 1.55, "dielectric-dependent r²SCAN hybrid": 1.67}, {"member": "90° Shockley partial (Ga core; double period)", "note": "Its charge is +2 at the core and +1 in the perfect crystal. The guest has left its site and is bonded to Ga, as when it changes places with a neighbour, both at the core and in the perfect crystal. Its record lists doubts.", "r²SCAN": 1.65, "HSE06": 1.79, "dielectric-dependent r²SCAN hybrid": 1.73}, {"member": "Frank partial of vacancy type (As core)", "note": "Its Fermi level is 58% of the way up the gap. The guest has left its site and is bonded to Ga, as when it changes places with a neighbour, both at the core and in the perfect crystal. Its record lists doubts.", "r²SCAN": 1.5, "HSE06": 1.57, "dielectric-dependent r²SCAN hybrid": 1.57}, {"member": "Frank partial of vacancy type (Ga core)", "note": "Its charge is 0 at the core and +1 in the perfect crystal. The guest has left its site and is bonded to Ga, as when it changes places with a neighbour, both at the core and in the perfect crystal.", "r²SCAN": 1.9, "HSE06": 1.95, "dielectric-dependent r²SCAN hybrid": 2.02}, {"member": "Lomer edge dislocation (As core)", "note": "Its charge is 0 at the core and +1 in the perfect crystal. Its Fermi level is 47% of the way up the gap. The guest has left its site and is bonded to Ga, as when it changes places with a neighbour, both at the core and in the perfect crystal. In r²SCAN the clean cell would itself take up charge at that Fermi level, so the neutral line isn't the true reference there. Its record lists other doubts.", "r²SCAN": 0.86, "HSE06": 0.8, "dielectric-dependent r²SCAN hybrid": 0.88}, {"member": "Lomer edge dislocation (Ga core)", "note": "Its charge is +2 at the core and +1 in the perfect crystal. Its Fermi level is 47% of the way up the gap. The guest has left its site and is bonded to Ga, as when it changes places with a neighbour, both at the core and in the perfect crystal. In r²SCAN the clean cell would itself take up charge at that Fermi level, so the neutral line isn't the true reference there. Its record lists other doubts.", "r²SCAN": 2.02, "HSE06": 2.2, "dielectric-dependent r²SCAN hybrid": 2.12}, {"member": "perfect screw dislocation (glide set)", "note": "Its charge is 0 at the core and +1 in the perfect crystal. The guest has left its site and is bonded to Ga, as when it changes places with a neighbour, both at the core and in the perfect crystal.", "r²SCAN": 1.31, "HSE06": 1.35, "dielectric-dependent r²SCAN hybrid": 1.35}, {"member": "perfect 60° dislocation (As core)", "note": "Its charge is +2 at the core and +1 in the perfect crystal. The guest has left its site and is bonded to Ga, as when it changes places with a neighbour, both at the core and in the perfect crystal. Its record lists doubts.", "r²SCAN": 1.17, "HSE06": 1.32, "dielectric-dependent r²SCAN hybrid": 1.22}, {"member": "perfect 60° dislocation (Ga core)", "note": "Its charge is 0 at the core and +1 in the perfect crystal. The guest has left its site and is bonded to Ga, as when it changes places with a neighbour, both at the core and in the perfect crystal.", "r²SCAN": 2.53, "HSE06": 2.61, "dielectric-dependent r²SCAN hybrid": 2.62}], "agreement": {"margin": 0.03, "all methods": {"on_each_member's_sign": {"agree": 11, "disagree": 0}, "on_each_pair's_order": {"agree": 51, "disagree": 0, "too_close_to_tell": 4}}, "HSE06 against r²SCAN": {"on_each_member's_sign": {"agree": 11, "disagree": 0}, "on_each_pair's_order": {"agree": 51, "disagree": 0, "too_close_to_tell": 4}, "mean_difference": 0.0682, "mean_absolute_difference_as_percent_of_the_mean_size": 5.9, "mean_absolute_difference_in_changes_between_members_as_percent_of_their_mean_size": 16.3}, "dielectric-dependent r²SCAN hybrid against r²SCAN": {"on_each_member's_sign": {"agree": 11, "disagree": 0}, "on_each_pair's_order": {"agree": 55, "disagree": 0}, "mean_difference": 0.0655, "mean_absolute_difference_as_percent_of_the_mean_size": 4.3, "mean_absolute_difference_in_changes_between_members_as_percent_of_their_mean_size": 6.3}}}]}